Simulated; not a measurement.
{"formula": "Sr2MnRh4Sn3", "space_group": "P-4m2", "property": "electric field gradients and quadrupole couplings", "method": {"name": "r²SCAN", "program": "dft", "known_error": "In our tests on 74 crystals, none a known magnet or with a U, 83 quadrupole couplings lay typically 10% from the measured ones, but small ones can be far off, and in four salts with nearly degenerate d orbitals Fe's Mössbauer splittings were mostly 1.6 to 3 times too large."}, "notes": ["The gradients are for atoms at rest. Vzz is the tensor's principal value of largest size. A coupling is the size of eQVzz/h, for the isotope's tabulated quadrupole moment Q (Stone, IAEA, INDC(NDS)-0833, 2021). A site's number counts its element's sites in the structure's order.", "Spin–orbit coupling is left out, which can move the gradients at and beside Sn. In our tests it moved some heavy elements' by next to nothing, and Bi's in Bi₂Se₃ by over half.", "The gradients are those of the magnetic state, whose order, uneven filling of the orbitals or slight distortion can give a site a gradient or an asymmetry that the structure's symmetry forbids. Where it makes a site's atoms differ, the largest is given. An NQR line leaves out the hyperfine field of that order, which would split it.", "The remaining notes are on the crystal's structure and ground state.", "r²SCAN can give a metal moments that are too large, or that the real one lacks, and can choose the wrong order."], "caution": "Some of these results are doubtful; see the notes after them.", "values": {"sites": {"Sr": {"Vzz_1e21_V_per_m2": 0.85, "asymmetry": 0.72, "isotope": "87Sr", "quadrupole_coupling_size_MHz": 6.23, "highest_NQR_line_MHz": 0.993}, "Mn": {"Vzz_1e21_V_per_m2": 2.35, "asymmetry": 0.0, "Vzz_axis": "along c", "isotope": "55Mn", "quadrupole_coupling_size_MHz": 18.7, "highest_NQR_line_MHz": 5.62}, "Rh1": {"Vzz_1e21_V_per_m2": 1.72, "asymmetry": 0.0}, "Rh2": {"Vzz_1e21_V_per_m2": 1.98, "asymmetry": 0.0}, "Rh3": {"Vzz_1e21_V_per_m2": 3.66, "asymmetry": 0.51}, "Sn1": {"Vzz_1e21_V_per_m2": -3.28, "asymmetry": 0.0}, "Sn2": {"Vzz_1e21_V_per_m2": -6.4, "asymmetry": 0.03}}}, "structure": {"cell": {"a": 4.455, "c": 10.842}, "sites": [["Sr", "2g", 0, 0.5, 0.2512], ["Mn", "1a", 0, 0, 0], ["Rh", "1c", 0.5, 0.5, 0.5], ["Rh", "1d", 0, 0, 0.5], ["Rh", "2g", 0, 0.5, 0.8725], ["Sn", "1b", 0.5, 0.5, 0], ["Sn", "2g", 0, 0.5, 0.6274]], "relaxed_in": "r²SCAN", "starting_structure": "a calculated one from the Alexandria database"}, "ground_state": {"method": "r²SCAN", "program": "dft", "energy_above_hull_meV_per_atom": 28, "magnetic_order": "antiferromagnetic"}, "notes_on_the_results": {"notes": ["By Löwdin's projections, Mn's d orbitals hold 5.44 electrons, and dxy + dx²−y² − (dxz + dyz)/2 − dz² is 0.00, with z along the axis of Vzz. These counts move charge from anions to cations, so they compare only between sites with like neighbours, and to about 0.03 electron. A positive imbalance makes Vzz more positive, but uneven p orbitals, which aren't counted, often outweigh it.", "At Sr, Rh1, Rh2, Rh3, Sn1 and Sn2, a coarser mesh of k-points may change the gradient by up to a quarter, or by 0.04 × 10²¹ V/m² where it is small."]}, "run_times": {"this_property": ["r²SCAN single point with electric field gradients, 2 runs (20 atoms, spin-polarised): 40 s (192 k-points) and 77 s (400 k-points) on 16 vCPUs (AMD EPYC).", "r²SCAN single point (20 atoms, 192 k-points, spin-polarised): 54 s on 16 vCPUs (AMD EPYC).", "Together these used 46 vCPU-minutes."]}}